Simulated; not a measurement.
{"property": "adsorption energy", "adsorbate": "EtSH", "adsorbate_name": "ethanethiol", "adsorbate_formula": "C2H6S", "surface": "bare TiC(100)", "series": ["Adsorption of EtSH on the bare (100) faces of cubic nitrides and carbides, changing the compound"], "definition": "The energy of the slab with one adsorbate, less those of the relaxed clean slab and the free adsorbate, so that a negative one means binding. It has no zero-point, thermal or spin–orbit term.", "method": "Plane-wave PAW DFT, with a dipole correction and Gaussian smearing of 0.2 eV, extrapolated to none. r²SCAN+rVV10 relaxed the slabs at a cutoff of 570 eV with a shifted 2×2 mesh, and their energies are single points with a Γ-centred 3×3 mesh. rev-vdW-DF2 and vdW-DF2 each relaxed the lowest structure and its references again, with no search of its own (so a looser form may be lower in it) and with the slab scaled to its own lattice, at 510 eV (570 for vdW-DF2). The free adsorbate is in a box, at Γ with 0.01 eV of smearing, relaxed from a conformer that the learned potential OrbMol chose. The DFT code's cutoffs are the middle of a smooth edge, and its single points have its search for lower electronic states. The slab's runs have no spin.", "slab": "The slab was cut from the bulk crystal, with 4 atomic layers. The lowest 2 are held at the bulk's places. Its cell has 52 Ti and 52 C, and one adsorbate on one side, which is 0.82 per nm².", "search": "The learned potential PET-MAD with D3 and another learned potential proposed poses from 240 starts and 48 further moves. DFT took a few steps in 12 trials, and went on to relax 5. The search was for the whole molecule, and didn't look for its reactions, whose products may lie much lower. Starts were put in contact, so a barrier may lie between the gas and a structure here.", "known_errors": "Against 5 measured energies of small molecules on RuO₂, IrO₂ and TiN, r²SCAN+rVV10 failed our check. It missed them by 0.47 eV on average (41% of their mean), mostly binding too strongly. The other methods' errors in the energies were 31% in rev-vdW-DF2, 17% in vdW-DF2 and 36% in RPBE. None of those adsorbates had S. Against the RPA on its own structures, on Cu, Ru, Mo and TiN, r²SCAN+rVV10 bound molecules more strongly by 0.42 eV on average (44%, in 38 cases), and atoms and radicals by 0.45 eV (12%, in 17). rev-vdW-DF2 did so by 21% and 13%. In 70 random cases, two searches that were at least as thorough as this one differed by over 0.05 eV in five (by up to 1.2 eV, or about 50%), and in a sixth only one of them found a minimum with the molecule whole. So a lower structure is missed in a few per cent or more. In 25 cases, 1.3 to 2 times the area moved the energy by 0.02 eV on average (1%), and 0.19 at most. On ten metallic faces two more held layers moved CO's and O's energies by 0.06 eV on average (2%), and by 0.13 at most.", "adsorption_energy_eV": {"r²SCAN+rVV10": -0.83, "rev-vdW-DF2": -0.78, "vdW-DF2": -0.62}, "agreement": "The 3 functionals agree on the sign. They span 0.21 eV, or 25% of r²SCAN+rVV10's value.", "lower_product_from_another_start": {"about": "So in r²SCAN+rVV10 the whole adsorbate is at best metastable. The barrier to this wasn't calculated and may be high, and other products may lie lower.", "binding": "It is split into C2H5S (bonded to the surface's C and Ti) and H (bonded to the surface's C). Within the adsorbate 1 S–H bond opened.", "energy_from_the_same_zero_eV": {"r²SCAN+rVV10": -1.66, "rev-vdW-DF2": -1.46, "vdW-DF2": -0.89}}, "log10_of_the_desorption_rate_per_s": {"about": "Only an estimate, which takes the binding energy for the barrier. Its prefactor of 1e16 per second is assumed, and could be off by two or three powers of ten. Each 0.1 eV of error in the energy is about another, and r²SCAN+rVV10 mostly binds too strongly, so the true rate is probably higher, and may lie outside the range. A reaction may come first.", "150 °C": {"r²SCAN+rVV10": 6, "range_over_the_functionals": [6, 9]}, "300 °C": {"r²SCAN+rVV10": 9, "range_over_the_functionals": [9, 11]}}, "in_r²SCAN+rVV10": {"geometry": {"about": "A bond here is a distance within 0.4 Å of the sum of two covalent radii, or 0.3 Å with H.", "binding": "Its S is bonded to 1 Ti of the surface.", "bonds_to_the_surface": {"adsorbate S (which had bonds to 1 C and 1 H) to surface Ti (which had 5 C among its neighbours)": {"ang": [2.7], "bond_index_ICOBI": [0.3]}}, "height_of_its_lowest_S_over_the_outermost_C_and_Ti_ang": 2.72, "angles_free_and_adsorbed_deg": {"at its bonded S": [[96.6], [97.1]]}, "largest_move_in_the_slab_but_for_H_ang": {"Ti": 0.08}, "shortest_distance_to_its_periodic_images_ang": 7.87}, "parts_of_the_energy_eV": {"straining_the_slab": 0.05, "straining_the_adsorbate": 0.03, "joining_the_two_in_those_shapes": -0.91}, "rVV10's_term_within_the_whole_eV": -0.32, "bader_charges_e": {"net_on_the_adsorbate's_atoms": 0.0, "at_its_closest_bonds_before_and_after": {"adsorbate S (which had bonds to 1 C and 1 H)": [0.0, -0.04], "surface Ti (which had 5 C among its neighbours)": [1.78, 1.8]}}, "dipole_of_the_free_adsorbate_debye": 1.72, "work_function_clean_and_covered_eV": [4.51, 3.94], "d_band_centre_of_the_clean_site_from_the_fermi_level_eV": {"Ti": 1.78}, "structure": {"about": "In Å, from the slab's nearest atom, with z along the outward normal.", "cell_ang": [[11.016, 0.0, 0.0], [0.0, 11.016, 0.0], [0.0, 0.0, 28.0]], "adsorbate": ["C -0.28 -0.39 3.54", "C -1.68 -0.97 3.48", "S -1.61 -2.66 2.78", "H -0.31 0.65 3.88", "H 0.36 -0.96 4.22", "H 0.21 -0.40 2.56", "H -2.11 -1.04 4.48", "H -2.32 -0.37 2.84", "H -2.89 -2.98 3.00"], "nearest_atoms_of_the_slab": ["Ti 0.00 0.00 0.00", "Ti -1.70 -2.55 0.09", "C -2.13 -0.42 0.11", "C 0.43 -2.12 0.11", "C -3.83 -2.97 0.11", "C 2.11 0.42 0.11", "C -1.27 -4.68 0.11", "Ti -4.25 -0.85 0.00", "Ti -2.55 1.69 0.00", "C -0.43 2.11 0.11", "Ti 2.54 -1.70 0.00", "Ti -3.40 -5.10 0.00"]}}, "as_the_other_functionals_relaxed_it": {"rev-vdW-DF2": {"lattice_longer_by_percent": 0.0, "bond_from_its_S_to_Ti_ang": 2.7}, "vdW-DF2": {"lattice_longer_by_percent": 2.0, "bond_from_its_S_to_Ti_ang": 2.82}}, "orbital_levels_from_the_vacuum_eV": {"about": "An empty level within 1.2 eV of the vacuum is left out.", "r²SCAN+rVV10": {"free_adsorbate": {"highest_filled": -5.78}}}, "runs_below": "They are those on the slab with its adsorbate, and any that ran out of memory. The references' had like inputs, and are left out with their warnings. The first steps were stopped after six on purpose, which the DFT code can call a failure.", "run_times": ["relaxations with a learned potential, and not DFT (113 atoms): 34 s on one shared H100.", "search for poses with the learned potential PET-MAD-S 1.6.0 and D3 (113 atoms): 678 s on 16 vCPUs (Intel Xeon).", "r²SCAN+rVV10 first steps from several poses in the DFT code, 4 runs (113 atoms): 363 to 917 s each on 8 vCPUs (AMD EPYC, Intel Xeon).", "r²SCAN+rVV10 relaxation, 3 runs (113 atoms): 302 to 986 s each on 8 vCPUs (AMD EPYC, Intel Xeon).", "r²SCAN+rVV10 single point, 3 runs (113 atoms): 286 to 733 s each on 16 vCPUs (Intel Xeon).", "rev-vdW-DF2 relaxation, 2 runs (113 atoms): 483 to 810 s each on 8 vCPUs (AMD EPYC, Intel Xeon).", "rev-vdW-DF2 single point, 2 runs (113 atoms): 108 to 144 s each on 16 vCPUs (AMD EPYC, Intel Xeon).", "vdW-DF2 relaxation, 2 runs (113 atoms): 317 to 1,948 s each on 8 vCPUs (AMD EPYC, Intel Xeon).", "vdW-DF2 single point, 2 runs (113 atoms): 75 to 113 s each on 16 vCPUs (AMD EPYC).", "run in the DFT code that needed more memory: 390 s on 8 vCPUs (AMD EPYC)."]}